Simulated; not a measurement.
{"formula": "C12H7ClFN3", "space_group": "P-1", "property": "relaxed structure and formation energy", "method": {"name": "r²SCAN+rVV10", "program": "dft", "known_error": "On molecular and organic crystals with hydrogen in our tests, none with a Hubbard U, it put 14 formation energies 0.1 eV per atom below their measured enthalpies, and made volumes 5% too small, on average. Its competing phases and elements may have used any of our builds. Put on one zero, their energies agreed within 0.13 meV per atom in nine of ten, but about one magnetic run in fifty ended in another state."}, "notes": ["The hull is built from a list of measured and predicted phases of these elements, in the same method. Most of those were relaxed by a learned potential and then loosely by DFT, which in a few left the potential's cell as it was.", "The formation energy leaves out zero-point energy, which matters with so much hydrogen.", "The cohesive energy is relative to free atoms, and not to free molecules.", "An organic compound can lie far above the hull and still keep, since its bonds change only over high barriers.", "The groups are judged by their atoms' distances, and leave out bonds to metals.", "A label such as C1 counts that element's sites, in the structure's order.", "The formation energy is relative to graphite, H₂ molecules, N₂ molecules, Cl₂ molecules and F₂ molecules.", "Our list of phases has no other structure of this formula, so none was compared.", "In a crystal of molecules, the gap in r²SCAN+rVV10 was typically 35 to 45% narrower than by G₀W₀ in our tests."], "values": {"formation_energy_eV_per_atom": -0.041, "energy_above_hull_meV_per_atom": 350, "cohesive_energy_eV_per_atom": 5.27, "band_gap_eV": 2.63, "gap_is_direct": true, "least_direct_gap_eV": 2.63, "density_g_per_cm3": 1.65, "volume_Å3_per_atom": 10.38, "magnetic_order": "none", "covalent_groups_of_non_metals_per_formula_unit": {"C12H7ClFN3": 1}, "dimensions_of_bonding": 0, "is_polar": false, "nearest_neighbours_Å": {"C–H": 1.08, "C–N": 1.31, "N–N": 1.34, "C–F": 1.35, "C–C": 1.37, "C–Cl": 1.73}, "neighbours": {"C1": "1 N at 1.36 Å and 2 C at 1.39 and 1.46 Å", "C2, C3, C5, C10, C11 and C12": "1 H at 1.08 to 1.09 Å and 2 C at 1.37 to 1.41 Å (C–C–C 118 to 121°)", "C4": "3 C (2 at 1.40 and 1 at 1.46 Å)", "C6": "2 N at 1.33 and 1.40 Å and 1 C at 1.40 Å", "C7": "1 F at 1.35 Å and 2 C at 1.38 Å", "C8": "1 N at 1.31 Å, 1 C at 1.41 Å (N–C–C 127°) and 1 Cl at 1.73 Å", "C9": "1 H at 1.08 Å, 1 N at 1.36 Å and 1 C at 1.39 Å (N–C–C 105°)", "H1, H2, H3, H4, H5, H6 and H7": "1 C at 1.08 to 1.09 Å", "N1": "1 N at 1.34 Å and 2 C at 1.36 and 1.40 Å", "N2": "2 C at 1.33 and 1.36 Å (106° apart)", "N3": "1 C at 1.31 Å and 1 N at 1.34 Å (C–N–N 113°)", "Cl": "1 C at 1.73 Å", "F": "1 C at 1.35 Å"}, "lowest_mixture_of_other_formulas": [{"formula": "C", "share_of_atoms": 0.5}, {"formula": "NH4Cl", "space_group": "P-43m", "share_of_atoms": 0.25, "formation_energy_eV_per_atom": -0.706, "structure_is_from": "the Materials Project"}, {"formula": "NH4HF2", "space_group": "Pmna", "share_of_atoms": 0.111, "formation_energy_eV_per_atom": -1.183, "structure_is_from": "the Materials Project"}, {"formula": "NH4F", "space_group": "P-43m", "share_of_atoms": 0.083, "formation_energy_eV_per_atom": -0.962, "structure_is_from": "our own calculations"}, {"formula": "N2", "space_group": "P4_2/mnm", "share_of_atoms": 0.056, "formation_energy_eV_per_atom": -0.047, "structure_is_from": "the Materials Project"}], "energy_above_that_mixture_meV_per_atom": 350}, "measured": ["Measured at an unlisted temperature: a = 5.605 Å, b = 7.495 Å, c = 13.247 Å, α = 101.31°, β = 91.88° and γ = 100.56° (Wang et al., Acta Crystallographica E, 2005; COD 2207637). The relaxed volume is 6.8% smaller. In the measured cell, the relaxed fractional coordinates put every atom but H within 0.17 Å of its measured place, and every H within 0.28 Å. A measured place of H is often rough, above all where it was found with X-rays, which hardly see H and put it too near the atom that it is bonded to.", "Measured: volume 11.15 Å³/atom (293 K, diffraction)."], "structure": {"cell": {"a": 5.546, "b": 7.409, "c": 12.956, "alpha": 106.97, "beta": 89.47, "gamma": 101.39}, "sites": [["C", "2i", 0.0359, 0.2393, 0.114], ["C", "2i", 0.0616, 0.324, 0.7881], ["C", "2i", 0.0652, 0.836, 0.6127], ["C", "2i", 0.0791, 0.2382, 0.2244], ["C", "2i", 0.1091, 0.8383, 0.7184], ["C", "2i", 0.1194, 0.3032, 0.9648], ["C", "2i", 0.1692, 0.2429, 0.4343], ["C", "2i", 0.1839, 0.7715, 0.2099], ["C", "2i", 0.1823, 0.8306, 0.9496], ["C", "2i", 0.2158, 0.3619, 0.8772], ["C", "2i", 0.3142, 0.3155, 0.2751], ["C", "2i", 0.361, 0.3186, 0.3805], ["H", "2i", 0.1217, 0.3651, 0.7171], ["H", "2i", 0.2078, 0.8964, 0.5675], ["H", "2i", 0.2914, 0.9028, 0.7567], ["H", "2i", 0.3636, 0.9004, 0.9354], ["H", "2i", 0.4061, 0.4378, 0.8831], ["H", "2i", 0.4607, 0.3723, 0.2304], ["H", "2i", 0.5427, 0.3756, 0.4199], ["N", "2i", 0.1288, 0.7902, 0.0442], ["N", "2i", 0.2193, 0.3208, 0.0607], ["N", "2i", 0.2845, 0.8304, 0.1305], ["Cl", "2i", 0.3782, 0.8138, 0.3218], ["F", "2i", 0.2149, 0.2426, 0.5368]], "relaxed_in": "r²SCAN+rVV10", "before_relaxation": {"source": "a measured one from the Crystallography Open Database", "space_group": "P-1", "cell": {"a": 5.605, "b": 7.495, "c": 13.247, "alpha": 101.31, "beta": 91.88, "gamma": 100.56}, "sites": [["C", "2i", 0.0337, 0.2418, 0.1151], ["C", "2i", 0.0677, 0.3207, 0.7919], ["C", "2i", 0.0694, 0.8294, 0.6157], ["C", "2i", 0.0741, 0.2424, 0.2246], ["C", "2i", 0.1084, 0.8338, 0.7191], ["C", "2i", 0.1192, 0.3042, 0.9677], ["C", "2i", 0.1558, 0.2528, 0.4316], ["C", "2i", 0.1764, 0.7742, 0.207], ["C", "2i", 0.176, 0.8278, 0.9477], ["C", "2i", 0.2143, 0.36, 0.879], ["C", "2i", 0.3013, 0.3215, 0.2767], ["C", "2i", 0.3436, 0.3266, 0.3801], ["H", "2i", 0.1248, 0.355, 0.732], ["H", "2i", 0.1926, 0.8808, 0.5787], ["H", "2i", 0.2604, 0.8891, 0.7522], ["H", "2i", 0.3235, 0.889, 0.93], ["H", "2i", 0.3744, 0.4224, 0.8807], ["H", "2i", 0.4269, 0.3719, 0.2404], ["H", "2i", 0.4957, 0.3788, 0.4139], ["N", "2i", 0.1221, 0.7882, 0.0417], ["N", "2i", 0.2159, 0.3234, 0.0622], ["N", "2i", 0.2758, 0.8302, 0.1282], ["Cl", "2i", 0.3653, 0.82, 0.318], ["F", "2i", 0.1971, 0.2565, 0.5344]]}}, "notes_on_the_results": {"notes": ["DFT reaches this structure both by itself and after a learned potential has taken the relaxation's first steps. No distortion of lower symmetry was looked for, except any that an order of spins or orbitals brings, so the crystal may be unstable against one.", "Its volume ends 7% smaller than in the measured structure from which it began. The calculation leaves out thermal and zero-point expansion.", "The strongest bonds, judged by their lengths, form separate C₁₂H₇N₃ClF groups, and the shortest contact between those is H–H at 2.23 Å. Between atoms other than H it is Cl–F at 3.09 Å.", "The NH₄F in the mixture lies 11 meV per atom below a measured form, which is in space group P6_3mc (COD 2107259).", "No moments survive from a start with parallel spins.", "The band gap is direct, at a point near k = (0.5, −0.39, 0.19). The valence bands are as high at the zone-boundary point k = (0.5, −0.5, 0), to within 0.01 eV. Here k is in the reciprocal axes of the conventional cell."]}, "run_times": {"relaxation_and_ground_state": ["The learned potential PET-MAD, first guess at the structure, which DFT may not use (48 atoms): 33 s on 4 vCPUs (AMD EPYC).", "r²SCAN+rVV10 single point, 2 runs (48 atoms, 24 k-points, spin-polarised): 13 to 14 s each on 16 vCPUs (AMD EPYC).", "r²SCAN+rVV10 relaxation, 5 runs (48 atoms): from 7 s (24 k-points, 2 steps) to 38 s (24 k-points, 15 steps) on 16 vCPUs (AMD EPYC), summing to 2.0 min.", "r²SCAN+rVV10 single point with band energies, 2 runs (48 atoms, 24 k-points): 13 s (bands at 38 k-points) and 20 s (bands at 111 k-points) on 16 vCPUs (AMD EPYC).", "Together these used 50 vCPU-minutes."]}}